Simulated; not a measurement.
{"formula": "CdIn4As4S", "space_group": "R3m", "property": "second-order optical susceptibility", "method": {"name": "r²SCAN perturbation theory to third order, for the electrons at low frequency with the ions held, on the structure from r²SCAN+rVV10", "program": "The DFT code, with our own scripts for the figures over directions", "known_error": "The error of these figures isn't known, since our tests against measurement counted no such run."}, "notes": ["The response has local fields but no excitons, and keeps r²SCAN's own gap, which is about 0.2 eV on its k-mesh, though a mesh can miss the band edges.", "A direction in square brackets is a lattice vector's."], "caution": "Some of these results are doubtful; see the notes after them.", "values": {"powder_d_pm_per_V": null, "largest_d_with_pump_and_harmonic_polarised_alike_pm_per_V": null}, "structure": {"cell": {"a": 4.275, "c": 52.262}, "sites": [["Cd", "3a", 0, 0, 0], ["In", "3a", 0, 0, 0.1996], ["In", "3a", 0, 0, 0.3983], ["In", "3a", 0, 0, 0.6003], ["In", "3a", 0, 0, 0.7988], ["As", "3a", 0, 0, 0.1489], ["As", "3a", 0, 0, 0.5496], ["As", "3a", 0, 0, 0.7481], ["As", "3a", 0, 0, 0.9504], ["S", "3a", 0, 0, 0.3504]], "relaxed_in": "r²SCAN+rVV10", "starting_structure": "a calculated one from the Materials Project"}, "ground_state": {"method": "r²SCAN+rVV10", "program": "dft", "energy_above_hull_meV_per_atom": 13, "magnetic_order": "none"}, "notes_on_the_results": {"notes": ["This run failed a check, so its figures are only in these notes, as calculated, and aren't given as values. In r²SCAN+rVV10 the gap is only 0.16 eV, under our limit of 0.3 eV, below which a response of third order may be far off. In r²SCAN+rVV10 the least direct gap is only 0.16 eV, under our limit of 0.7 eV, below which a response of third order depends strongly on the gap, and may not be converged.", "d = χ⁽²⁾/2 in pm/V, with x along a and z along c: d₂₂ = +568, d₃₃ = −237, d₃₁ = +7.57, and symmetry gives the rest.", "Kurtz and Perry's root mean square over orientations, as for a powder, is 404 pm/V. With the pump and its harmonic polarised alike, d reaches 568 pm/V, along [1 −1 0].", "The electrons' refractive index at low frequency is 3.511 for light polarised across c and 3.234 along it. Miller's ratio, the powder's d over the cube of the mean susceptibility of 10.7, is 0.329 pm/V. The run bounds its own numerical error at 0.51 pm/V in an entry of d.", "The remaining notes are on the crystal's structure and ground state.", "In r²SCAN+rVV10, a gap as narrow as this crystal's is often half the real one, or less."]}, "run_times": {"this_property": ["r²SCAN DFPT Raman tensors and χ⁽²⁾ with their ground state (10 atoms, 49 k-points, 1,323-point k-mesh for the density and further k-points of its own for the field's response): 31 min on 16 vCPUs (AMD EPYC)."]}}